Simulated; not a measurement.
{"formula": "Mg2VNi3Bi3", "space_group": "Cc", "property": "effective masses", "method": {"name": "r²SCAN without spin–orbit coupling or phonons, as the bare bands' conductivity masses, averaged over each edge's carriers at 300 K", "program": "The DFT code and BoltzTraP2 26.3.1"}, "notes": ["A carrier's mass is the harmonic mean over directions.", "The distance to the next band is the least at one k-point, among the states within 0.1 eV of the edge.", "The masses are averaged over magnetic domains.", "Spin–orbit coupling on its heavy atoms can change the masses markedly.", "The moments are held in their order, which a real crystal may have lost at 300 K. Another order, even of nearly the same energy, can halve or double a heavy mass.", "The remaining notes are on the crystal's structure and ground state.", "Without spin–orbit coupling, the gap in r²SCAN of a compound of Pb, Bi or Po can be far wider than the real one, as it is in PbTe and Bi₂Te₃.", "r²SCAN can choose the wrong magnetic order, or give one to a crystal that really has none."], "caution": "Some of these results are doubtful; see the notes after them.", "structure": {"cell": {"a": 7.498, "b": 12.977, "c": 7.493, "beta": 109.42}, "sites": [["Mg", "4a", 0, 0.0832, 0], ["Mg", "4a", 0.0062, 0.2501, 0.5002], ["V", "4a", 0.0079, 0.4162, 0.0063], ["Ni", "4a", 0.3602, 0.4161, 0.1213], ["Ni", "4a", 0.3866, 0.2401, 0.6213], ["Ni", "4a", 0.3898, 0.0754, 0.1362], ["Bi", "4a", 0.2509, 0.0824, 0.7561], ["Bi", "4a", 0.2553, 0.4137, 0.7491], ["Bi", "4a", 0.2571, 0.2463, 0.2504]], "relaxed_in": "r²SCAN", "starting_structure": "a calculated one from the Open Quantum Materials Database"}, "values": {"electron_mass_mₑ": 3.2, "electron_masses_by_direction_mₑ": {"at 8° from [10−1]": 2.4, "at 7° from [101]": 3.7, "along b": 4.0}, "electron_density_of_states_mass_mₑ": 5.4, "effective_density_of_conduction_states_at_300_K_per_cm3": 3.2e+20, "distance_to_the_next_conduction_band_of_its_spin_eV": 0.01, "hole_mass_mₑ": 1.0, "hole_masses_by_direction_mₑ": {"at 2° from [101]": 0.74, "along b": 0.78, "at 2° from [10−1]": 2.9}, "hole_density_of_states_mass_mₑ": 1.7, "effective_density_of_valence_states_at_300_K_per_cm3": 5.3e+19, "distance_to_the_next_valence_band_of_its_spin_eV": 0.11}, "ground_state": {"method": "r²SCAN", "program": "dft", "energy_above_hull_meV_per_atom": 66, "magnetic_order": "antiferromagnetic"}, "notes_on_the_results": {"notes": ["The real crystal may be a metal, without these band edges.", "The magnetic cell is twice as large as the crystal's primitive cell. That folds the bands, so the next band can be the same one, brought from another wavevector.", "The remaining notes are on the crystal's structure and ground state.", "The ground state's band edges weren't searched for again with spin–orbit coupling, so its gap with that may be too wide."], "on_the_method": {"known_error": "We have no test on magnets or on bands as narrow as its electrons', whose masses depend strongly on the functional, and whose real carriers often hop as small polarons."}}, "run_times": {"this_property": ["r²SCAN single point with band energies, 10 runs (36 atoms, 75 k-points, spin-polarised): from 2.1 min (bands at 2 k-points) to 8.2 min (bands at 160 k-points) on 16 vCPUs, summing to 60 min.", "BoltzTraP2, band interpolation and Boltzmann transport (36 atoms, 24 bands, 566 irreducible k-points): 9 s on 4 vCPUs (AMD EPYC).", "Together these used 16 vCPU-hours."]}}